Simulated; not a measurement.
{"formula": "PaS2I", "space_group": "Pmmn", "property": "refractive index and optical absorption", "method": {"name": "r²SCAN+rVV10 by independent particles, moved to HSE06's gap, without excitons, local fields, phonons or spin–orbit coupling", "program": "dft", "known_error": "In our tests on 54 crystals with direct gaps over 1.2 eV, it missed the refractive index measured below the gap by 3% on average, while Abbe numbers were about a quarter too high, and absorption near the edge was often only half the measured."}, "notes": ["Local fields would lower the index and the absorption most for light polarised perpendicular to its layers. In our tests on four layered semiconductors, that index less the one within the layers was 0.2 to 0.6 too high, so a large birefringence may be half the real one, and a small one many times too small or of the wrong sign. If p, d or f levels of Pa and I form a band edge, spin–orbit coupling mixes them, which can brighten a weak or forbidden transition, though not one that parity forbids, and can shrink the spread between polarisations. r²SCAN+rVV10 misplaces the f levels of Pa, so the transitions from or to them are unreliable.", "The onsets share the error of HSE06's gap. In our three tests on gaps that end in an empty f level, HSE06 without spin–orbit coupling lay 0 to 1.1 eV above the measured optical gap.", "Coordinates of k are in the reciprocal axes of the conventional cell.", "The remaining notes are on the crystal's structure and ground state.", "Few compounds of Pa have been made, so a missing competing phase is likelier than usual.", "The ground state's two gaps alone don't show whether spin–orbit coupling has inverted the bands.", "With spin–orbit coupling a gap in r²SCAN+rVV10 is usually too narrow, unless the bands are inverted, so it needn't be nearer the real one than the gap without."], "caution": "Some of these results are doubtful; see the notes after them.", "values": {"refractive_index_at_long_wavelengths": 2.77, "electronic_permittivity": 7.7, "refractive_index_at_589_nm": 3.48, "refractive_index_at_589_nm_by_polarisation": {"along a": 3.28, "along b": 3.27, "along c": 3.85}, "birefringence_at_long_wavelengths": 0.19, "birefringence_at_589_nm": 0.584, "abbe_number": null, "onset_of_direct_absorption_at_1_per_μm_eV": 1.81, "onset_above_band_gap_eV": 0.26, "onset_of_direct_absorption_at_10_per_μm_eV": 2.28, "direct_absorption_at_589_nm_per_μm": 5.7, "efficiency_of_an_ideal_solar_cell_0.5_μm_thick_by_direct_absorption_percent": 21.7}, "structure": {"origin_choice": 2, "cell": {"a": 4.202, "b": 6.655, "c": 8.534}, "sites": [["Pa", "2a", 0.25, 0.25, 0.1068], ["S", "4e", 0.25, 0.4993, 0.852], ["I", "2a", 0.25, 0.25, 0.4481]], "relaxed_in": "r²SCAN+rVV10", "starting_structure": "a calculated one from the Alexandria database"}, "ground_state": {"method": "r²SCAN+rVV10", "program": "dft", "energy_above_hull_meV_per_atom": 0, "magnetic_order": "none"}, "notes_on_the_results": {"notes": ["Every transition is moved up by 0.76 eV, which makes the least direct gap 1.72 eV, as in HSE06. The band gap in HSE06 is 1.55 eV, and without phonons nothing is absorbed between the two.", "The transition across r²SCAN+rVV10's least direct gap, at the zone-boundary point k = (0, 0, 0.5), is forbidden or nearly so: its Kane energy 2|p|²/m is under 0.01 eV. The first transition at that point whose mean Kane energy is 1 eV or more lies 2.67 eV higher.", "Some polarisation reaches 1 per μm at 1.79 eV, and at 1.96 eV all of them do, a spread of 0.17 eV. By axis, it is first reached at 1.79 eV along a, 1.96 eV along b and 1.95 eV along c.", "Up to 9 eV, the mean ε₂, smoothed by 0.1 eV, has peaks of 8.9 at 3.1 eV, 5.2 at 6.2 eV and 6.6 at 8.2 eV.", "Light of 589 nm lies above the direct gap, so the index there is the real part of a complex one, which we haven't tested and which can change fast with the wavelength. The mean index rises by 0.2502 from 656 to 486 nm, for an Abbe number of 9.9, which doesn't count, since the crystal absorbs at or near those wavelengths.", "Sunlight (AM1.5G) offers 27.3 mA/cm² above the band gap of 1.55 eV, of which a film 500 nm thick on a mirror, with no reflection at its front, absorbs 19.0 by direct transitions. With only the radiative loss of a perfect absorber with that gap, a film's efficiency would be 21.7%.", "Spin–orbit coupling, which is left out, narrows the least direct gap by 0.36 eV, and may move the onsets by as much. The absorption at 589 nm could then be much stronger. A solar cell's efficiency could be far from this one.", "The remaining notes are on the crystal's structure and ground state.", "The crystal's relaxation moved far from the starting structure.", "At its size, the gap in r²SCAN+rVV10 is typically 20 to 40% too narrow, by our tests, and can be under half the real one."]}, "run_times": {"this_property": ["HSE06 single point with band energies (8 atoms, 72 k-points, bands at 6 k-points): 99 s on 16 vCPUs (AMD EPYC).", "r²SCAN+rVV10 single point with independent-particle optics (8 atoms, 140 k-points, 70-point k-mesh for the optics, 109 bands, k·p interpolation between the k-points): 38 s on 4 vCPUs (AMD EPYC).", "r²SCAN+rVV10 single point with independent-particle optics (8 atoms, 140 k-points, 1 k-point for the optics, 38 empty bands): 30 s on 4 vCPUs (Intel Xeon).", "Together these used 31 vCPU-minutes."]}}